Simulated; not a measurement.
{"formula": "PbO", "space_group": "Pnma", "property": "phonon spectrum", "method": {"name": "harmonic phonons by finite displacements in r²SCAN+rVV10", "program": "The DFT code for the forces and phonopy 4.13 for the interpolation, with our own scripts for the force constants and sums", "known_error": "In our tests of r²SCAN on insulators without moments, the highest optical frequency at Γ, without any longitudinal shift, was typically 1.3% from the measured one (91 crystals) and the entropy at 298 K 1.2% (62), with nine in ten within about 6 and 4%, but one soft polar mode was 30% too low."}, "notes": ["The force constants are from frozen waves at 8 distinct wavevectors, on a superlattice that is at least 6 Å across.", "The LO–TO splitting is from Born charges and ε∞ found by perturbation theory with r²SCAN.", "The optical frequencies at Γ are without the shift of the longitudinal modes.", "The sums over the modes are given whether or not the crystal survives to each temperature, and leave out anharmonicity and thermal expansion.", "An instability between the calculated wavevectors could be missed, as could a weak one to a uniform strain.", "The Debye temperature is that of a Debye spectrum with the same mean frequency, and can lie far from the usual one, which rests on the sound waves.", "The dispersion's lines are in the reciprocal axes of the conventional cell, and run from Γ up to the wave that doubles the primitive cell. A point with * is interpolated, which is least sure for the lowest branches, and can make a real mode imaginary. At ζ = 0 the longitudinal modes have their shift for that direction. On a superlattice under 10 Å across, a low mode with * can be off by half or more, as one was in our test of HfVGe. Here the interpolation may well make the lowest modes too soft.", "Wavevectors q are in the reciprocal axes of the conventional cell.", "The vibrations are calculated without spin–orbit coupling, which can shift them with such heavy atoms.", "The remaining notes are on the crystal's structure and ground state.", "The gap in r²SCAN+rVV10 is typically 20 to 30% too narrow, by our tests.", "With spin–orbit coupling a gap in r²SCAN+rVV10 is usually too narrow, so it needn't be nearer the real one than the gap without."], "caution": "Some of these results are doubtful; see the notes after them.", "structure": {"cell": {"a": 12.053, "b": 3.495, "c": 3.567}, "sites": [["Pb", "4c", 0.1353, 0.25, 0.2416], ["O", "4c", 0.3175, 0.25, 0.1539]], "relaxed_in": "r²SCAN+rVV10", "starting_structure": "a calculated one from the Open Quantum Materials Database"}, "values": {"has_imaginary_modes": false, "highest_frequency_cm-1": 534, "optical_frequencies_at_gamma_cm-1": [16, 17, 35, 55, 58, 64, 66, 121, 125, 155, 157, 171, 173, 291, 294, 298, 301, 415, 419, 439, 532], "highest_longitudinal_frequency_at_gamma_cm-1": 534, "frequencies_at_zone_boundary_cm-1": {"q = (1/2, 0, 0)": [11, 11, 12, 12, 24, 24, 57, 57, 65, 65, 123, 123, 156, 156, 172, 172, 293, 293, 299, 299, 417, 417, 533, 533], "q = (0, 0, 1/2)": [30, 30, 32, 32, 68, 68, 74, 74, 130, 130, 133, 133, 288, 288, 294, 294, 318, 318, 319, 319, 451, 451, 456, 456], "q = (1/2, 0, 1/2)": [30, 30, 32, 32, 71, 71, 71, 71, 131, 131, 132, 132, 288, 288, 294, 294, 318, 318, 319, 319, 452, 452, 455, 455], "q = (0, 1/2, 0)": [35, 35, 36, 36, 75, 75, 81, 81, 135, 135, 138, 138, 286, 286, 288, 288, 330, 330, 332, 332, 441, 441, 448, 448], "q = (1/2, 1/2, 0)": [35, 35, 35, 35, 78, 78, 78, 78, 137, 137, 137, 137, 287, 287, 287, 287, 331, 331, 331, 331, 445, 445, 445, 445], "q = (0, 1/2, 1/2)": [60, 60, 72, 72, 79, 79, 81, 81, 107, 107, 108, 108, 129, 129, 136, 136, 318, 318, 324, 324, 395, 395, 419, 419], "q = (1/2, 1/2, 1/2)": [66, 66, 66, 66, 80, 80, 80, 80, 107, 107, 107, 107, 132, 132, 132, 132, 321, 321, 321, 321, 408, 408, 408, 408]}, "dispersion_cm-1": {"(ζ, 0, 0)": {"ζ = 0": [0, 0, 0, 16, 17, 35, 55, 58, 64, 66, 121, 125, 155, 157, 171, 173, 291, 294, 298, 301, 415, 419, 532, 534], "ζ = 1/8*": [3, 3, 6, 16, 17, 34, 55, 58, 64, 66, 121, 124, 155, 157, 171, 173, 291, 294, 298, 300, 415, 419, 532, 534], "ζ = 1/4*": [6, 6, 13, 15, 16, 32, 56, 57, 64, 65, 121, 124, 156, 157, 172, 172, 292, 294, 298, 300, 415, 419, 532, 534], "ζ = 3/8*": [9, 9, 13, 14, 19, 29, 56, 57, 64, 65, 122, 123, 156, 156, 172, 172, 292, 293, 299, 300, 416, 418, 533, 534], "ζ = 1/2": [11, 11, 12, 12, 24, 24, 57, 57, 65, 65, 123, 123, 156, 156, 172, 172, 293, 293, 299, 299, 417, 417, 533, 533]}, "(0, ζ, 0)": {"ζ = 0": [0, 0, 0, 16, 17, 35, 55, 58, 64, 66, 121, 125, 157, 171, 173, 291, 294, 298, 301, 414, 415, 419, 439, 532], "ζ = 1/8": [14, 16, 24, 33, 39, 41, 61, 63, 75, 75, 126, 131, 184, 188, 265, 278, 280, 306, 308, 397, 415, 427, 440, 517], "ζ = 1/4*": [13, 29, 37, 50, 54, 56, 63, 73, 104, 111, 125, 132, 227, 228, 298, 299, 300, 318, 325, 356, 434, 435, 445, 476], "ζ = 3/8*": [26, 30, 43, 46, 63, 65, 75, 88, 126, 131, 133, 134, 265, 266, 295, 298, 322, 328, 335, 336, 436, 444, 446, 455], "ζ = 1/2": [35, 35, 36, 36, 75, 75, 81, 81, 135, 135, 138, 138, 286, 286, 288, 288, 330, 330, 332, 332, 441, 441, 448, 448]}, "(0, 0, ζ)": {"ζ = 0": [0, 0, 0, 16, 17, 35, 55, 58, 64, 66, 125, 140, 155, 157, 173, 291, 294, 298, 301, 343, 415, 439, 463, 532], "ζ = 1/8*": [8, 9, 18, 32, 34, 39, 52, 55, 79, 81, 128, 139, 182, 183, 220, 294, 297, 305, 307, 336, 421, 438, 463, 513], "ζ = 1/4*": [16, 21, 32, 45, 46, 48, 58, 66, 102, 106, 130, 136, 236, 238, 267, 296, 302, 318, 319, 321, 438, 439, 462, 481], "ζ = 3/8*": [23, 26, 38, 40, 55, 60, 69, 79, 120, 125, 133, 134, 282, 286, 288, 293, 299, 301, 328, 328, 444, 450, 458, 462], "ζ = 1/2": [30, 30, 32, 32, 68, 68, 74, 74, 130, 130, 133, 133, 288, 288, 294, 294, 318, 318, 319, 319, 451, 451, 456, 456]}}, "density_of_states": {"bin_width_cm-1": 40, "percent_of_modes": [6, 23, 13, 9, 3, 4, 5, 8, 13, 0, 10, 6, 1, 0]}, "mean_frequency_cm-1": 206, "mean_frequency_by_element_cm-1": {"Pb": 87, "O": 324}, "debye_temperature_of_the_mean_frequency_K": 394, "widest_gap_cm-1": 0, "zero_point_energy_meV_per_atom": 38.2, "vibrational_free_energy_meV_per_atom": {"50 K": 37, "100 K": 32, "200 K": 10, "298 K": -21, "600 K": -157, "1000 K": -396}, "vibrational_entropy_J_per_K_mol_atoms": {"50 K": 6.4, "100 K": 14.2, "200 K": 26.0, "298 K": 34.5, "600 K": 50.9, "1000 K": 63.4}, "isochoric_heat_capacity_J_per_K_mol_atoms": {"50 K": 8.6, "100 K": 14.0, "200 K": 20.0, "298 K": 22.3, "600 K": 24.2, "1000 K": 24.7}, "isochoric_specific_heat_at_298_K_J_per_g_K": 0.2, "mean_on_site_force_constant_N_per_m": {"Pb": 136, "O": 108}, "rms_displacement_along_one_axis_at_298_K_Å": null, "rms_displacement_along_one_axis_at_0_K_Å": null, "rms_displacement_by_axis_at_298_K_Å": null}, "measured": ["Measured on PbO (red, tetragonal, P4/nmm): heat capacity 45.81 J/(mol K), or 22.91 J/(K·mol of atoms) (298 K).", "Measured on PbO (red, tetragonal, P4/nmm): heat capacity 45.81 J/(mol K) (298 K).", "Measured on PbO (phase not stated): standard entropy 69.45 J/(mol K), or 34.73 J/(K·mol of atoms) (298 K).", "Measured on PbO (phase not stated): standard entropy 16.6 cal/(mol K) (298 K).", "Measured on PbO (red, II, P4/nmm): standard entropy 16.2 cal/(mol K)."], "ground_state": {"method": "r²SCAN+rVV10", "program": "dft", "energy_above_hull_meV_per_atom": 35, "magnetic_order": "none"}, "notes_on_the_results": {"notes": ["No mode is imaginary at the wavevectors that were calculated. Between them the interpolation dips to 17i cm⁻¹ in a few modes, which is probably its own error. Calculated directly at q = (0, 1/8, 0), where it gave 17i, the lowest mode is 14 cm⁻¹.", "The zone's boundary is listed only where a wave doubles the cell. The softest mode there has 93% of its kinetic energy on Pb, and moves the atoms mostly along c.", "The spectrum has no gap wider than 6 cm⁻¹.", "The displacements are unsettled and may be far off, and the sums at 50 to 200 K are less sure than the rest, since they rest on the longest waves, which the interpolation makes too soft.", "The remaining notes are on the crystal's structure and ground state.", "The crystal lies 35 meV per atom above another structure of this formula, a measured one (COD 9012701) in space group P4/nmm."]}, "run_times": {"this_property": ["r²SCAN+rVV10 single point (8 atoms, 192 k-points): 10 s on 4 vCPUs (AMD EPYC).", "r²SCAN+rVV10 single point, 36 runs: from 7 s (8 atoms, 192 k-points) to 54 s (64 atoms, 24 k-points) on 16 vCPUs (AMD EPYC), summing to 9.6 min.", "r²SCAN DFPT permittivity and Born charges with their ground state (8 atoms, 112 k-points, further k-points of its own for the field's response): 29 s on 16 vCPUs (AMD EPYC).", "phonopy, phonon spectrum and thermal properties from given force constants (8 atoms): 2 s on 4 vCPUs (AMD EPYC).", "phonopy, phonon density of states from given force constants (8 atoms): 2 s on 4 vCPUs (AMD EPYC).", "phonopy, phonon dispersion from given force constants (8 atoms): 2 s on 4 vCPUs (AMD EPYC).", "Together these used 2.7 vCPU-hours."]}}